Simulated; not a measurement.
{"material": "amorphous Nb₀.₆Si₀.₄O₂.₃ on Ge", "family": "amorphous insulators on silicon, germanium and other cubic channels", "design": {"channel": "Ge", "host": "Nb", "guest": "Si", "share": 0.4, "nitrogen": 0}, "what": "one periodic stack of amorphous Nb₀.₆Si₀.₄O₂.₃ and Ge(001), with two interfaces", "formula": "Nb24Ge88O108Si16", "method": "A stack is periodic, with two abrupt interfaces on Ge(001), and has no native oxide, interlayer, hydrogen or fixed charge. The insulator has just enough extra anions to take the electrons of the faces' cut bonds. The insulator was melted and quenched between the faces by the learned potential PET-MAD, with every mass set to 25 u, under restraints that keep the channel whole, its back bonds free of anions, the anions apart and the film unpolarised. Then r²SCAN relaxed it for up to about eight steps at one k-point, with the channel's inner planes held, and lined up the two sides by the potentials at their atoms. The insulator's edges are medians over 6 cells of the glass alone, which PET-MAD quenched and r²SCAN relaxed. They are from PBE0 with 1/ε∞ of exact exchange, in one snapshot of PET-MAD's zero-point and 300 K vibrations. The channel's edges are HSE06's at r²SCAN's lattice, with the valence edge raised as spin–orbit coupling raises r²SCAN's. The code is our DFT code, but for the channel's lattice and spin–orbit shift and the glass's ε∞, which are VASP's.", "check_against_measurements": {"summary": "This method failed its check, against internal photoemission from one group on 12 channels and photoemission from seven groups on silicon. Between channels, a change in the insulator's conduction edge over the channel's valence edge was 0.68 eV off (root mean square), where 0.5 was allowed and predicting no change gives 0.70. A change of insulator was 0.69 eV off for electrons, against 0.64, and 0.87 for holes, against 0.92. Without silica, both were about twice as far off as predicting no change. Against internal photoemission, the conduction edges of insulators other than silica lay 0.5 eV too low on silicon, on average, and 0.5 eV too high on germanium. Barriers for holes were 0.7 eV too high on average, and Al₂O₃'s and HfO₂'s on silicon 0.9 to 2.3 eV too high. Nine of the alloy channels weren't compared, SiGe among them. The channel's gap, which the barrier for electrons subtracts, is unchecked, as are the density, the permittivity and the bonds.", "properties": {}}, "caveats": ["The potential feels no long-range field, and it sets where the ions near the interface end up, and so the interface's dipole. Melting eight pairs again in r²SCAN moved their mean barriers by up to 0.7 eV, and the standard errors leave that out.", "A stack has a gap if r²SCAN gives it over 0.3 eV at its one k-point. The others are averaged in, and the mean is unsound if they are the majority.", "By our own rule, a cell is partly crystallised if its cations' strongest Bragg peak is over half a perfect crystal's. Glassy ones have 0.15 to 0.4 of it, and some lie between.", "The hybrid's gaps of these glasses can miss those of real films by about 2 eV either way. Silica's is 9.9 eV against a measured 8.9 (Afanas'ev and Stesmans, 2000)."], "this_stack": {"electron_barrier_ev": 1.582, "hole_barrier_ev": 3.938, "r2scan_gap_at_one_k_point_ev": 0.865}, "mean_of_all_stacks": {"electron_barrier_ev": 1.628, "hole_barrier_ev": 3.892, "percent_with_a_gap": 80.0}, "partly_crystallised": false, "strongest_bragg_peak_of_the_cations": 0.299, "mean_atom_of_the_channel_faces": {"bonds_to_insulator_anions": 2.062, "bonds_to_insulator_cations": 0.0, "bonds_along_the_face": 0.0, "share_with_under_four_bonds": 0.0}, "largest_force_left_ev_angstrom": 0.206, "quench_ps": 13.8, "structure_from_learned_potential": {"lattice_angstrom": [[11.361, 0.0, 0.0], [0.0, 11.361, 0.0], [0.0, 0.0, 36.126]], "sites_fractional": [["Ge", 0.988, 0.9856, 0.3929], ["Ge", 0.2664, 0.2575, 0.3949], ["Ge", 0.0376, 0.5309, 0.3908], ["Ge", 0.237, 0.7459, 0.3895], ["Ge", 0.5397, 0.0238, 0.3883], ["Ge", 0.7394, 0.2353, 0.3951], ["Ge", 0.4629, 0.4796, 0.3979], ["Ge", 0.8052, 0.7543, 0.3988], ["Ge", 0.1328, 0.3741, 0.3551], ["Ge", 0.3831, 0.1262, 0.3539], ["Ge", 0.1254, 0.8813, 0.3518], ["Ge", 0.3772, 0.6256, 0.3545], ["Ge", 0.6244, 0.3828, 0.3594], ["Ge", 0.8777, 0.128, 0.3548], ["Ge", 0.6454, 0.8627, 0.3581], ["Ge", 0.8908, 0.6265, 0.3515], ["Ge", 0.0026, 0.2531, 0.316], ["Ge", 0.2546, 0.0047, 0.3149], ["Ge", 0.0045, 0.7559, 0.3126], ["Ge", 0.2525, 0.501, 0.3147], ["Ge", 0.5048, 0.2574, 0.3159], ["Ge", 0.7538, 0.9984, 0.3158], ["Ge", 0.5066, 0.7519, 0.3169], ["Ge", 0.7507, 0.5019, 0.317], ["Ge", 0.125, 0.125, 0.2752], ["Ge", 0.375, 0.375, 0.2752], ["Ge", 0.125, 0.625, 0.2752], ["Ge", 0.375, 0.875, 0.2752], ["Ge", 0.625, 0.125, 0.2752], ["Ge", 0.875, 0.375, 0.2752], ["Ge", 0.625, 0.625, 0.2752], ["Ge", 0.875, 0.875, 0.2752], ["Ge", 0.0, 0.0, 0.2359], ["Ge", 0.25, 0.25, 0.2359], ["Ge", 0.0, 0.5, 0.2359], ["Ge", 0.25, 0.75, 0.2359], ["Ge", 0.5, 0.0, 0.2359], ["Ge", 0.75, 0.25, 0.2359], ["Ge", 0.5, 0.5, 0.2359], ["Ge", 0.75, 0.75, 0.2359], ["Ge", 0.125, 0.375, 0.1965], ["Ge", 0.375, 0.125, 0.1965], ["Ge", 0.125, 0.875, 0.1965], ["Ge", 0.375, 0.625, 0.1965], ["Ge", 0.625, 0.375, 0.1965], ["Ge", 0.875, 0.125, 0.1965], ["Ge", 0.625, 0.875, 0.1965], ["Ge", 0.875, 0.625, 0.1965], ["Ge", 0.0, 0.25, 0.1572], ["Ge", 0.25, 0.0, 0.1572], ["Ge", 0.0, 0.75, 0.1572], ["Ge", 0.25, 0.5, 0.1572], ["Ge", 0.5, 0.25, 0.1572], ["Ge", 0.75, 0.0, 0.1572], ["Ge", 0.5, 0.75, 0.1572], ["Ge", 0.75, 0.5, 0.1572], ["Ge", 0.125, 0.125, 0.1179], ["Ge", 0.375, 0.375, 0.1179], ["Ge", 0.125, 0.625, 0.1179], ["Ge", 0.375, 0.875, 0.1179], ["Ge", 0.625, 0.125, 0.1179], ["Ge", 0.875, 0.375, 0.1179], ["Ge", 0.625, 0.625, 0.1179], ["Ge", 0.875, 0.875, 0.1179], ["Ge", 0.9972, 0.0003, 0.077], ["Ge", 0.2519, 0.2483, 0.0793], ["Ge", 0.9946, 0.4997, 0.0793], ["Ge", 0.2448, 0.7588, 0.0781], ["Ge", 0.4968, 0.0027, 0.077], ["Ge", 0.7476, 0.2539, 0.0773], ["Ge", 0.4973, 0.501, 0.08], ["Ge", 0.751, 0.753, 0.0778], ["Ge", 0.1156, 0.3652, 0.0434], ["Ge", 0.3695, 0.1292, 0.0364], ["Ge", 0.1202, 0.8776, 0.035], ["Ge", 0.3748, 0.6319, 0.0432], ["Ge", 0.6031, 0.367, 0.0396], ["Ge", 0.865, 0.1185, 0.0383], ["Ge", 0.63, 0.8827, 0.039], ["Ge", 0.8664, 0.6172, 0.0388], ["Ge", 0.006, 0.2342, 0.0016], ["Ge", 0.2162, 0.0318, 0.9942], ["Ge", 0.018, 0.713, 0.0014], ["Ge", 0.233, 0.5074, 0.011], ["Ge", 0.5142, 0.2166, 0.9893], ["Ge", 0.7285, 0.0192, 0.9934], ["Ge", 0.5107, 0.745, 0.0039], ["Ge", 0.7018, 0.5223, 0.0033], ["O", 0.6473, 0.1007, 0.7385], ["O", 0.1244, 0.601, 0.9867], ["O", 0.0136, 0.7742, 0.5988], ["O", 0.5264, 0.9119, 0.7594], ["Si", 0.4047, 0.3338, 0.7432], ["Nb", 0.6673, 0.6433, 0.5434], ["O", 0.1369, 0.0893, 0.7637], ["O", 0.4788, 0.9694, 0.429], ["O", 0.4199, 0.4323, 0.8531], ["O", 0.5461, 0.6016, 0.5072], ["O", 0.3865, 0.4741, 0.7373], ["Si", 0.1889, 0.6812, 0.5059], ["O", 0.2594, 0.9792, 0.9482], ["Nb", 0.6391, 0.8538, 0.6481], ["O", 0.6073, 0.6351, 0.9854], ["O", 0.4803, 0.5352, 0.4426], ["Nb", 0.9984, 0.6011, 0.8626], ["O", 0.8944, 0.5145, 0.9002], ["O", 0.522, 0.3295, 0.9547], ["Nb", 0.0474, 0.2832, 0.8398], ["O", 0.5237, 0.2061, 0.6137], ["O", 0.4357, 0.8262, 0.9697], ["O", 0.0518, 0.756, 0.8916], ["O", 0.4324, 0.1106, 0.9609], ["O", 0.2892, 0.4642, 0.9667], ["O", 0.7536, 0.2095, 0.6037], ["Si", 0.626, 0.3927, 0.9325], ["O", 0.9721, 0.9194, 0.8062], ["Nb", 0.4969, 0.0692, 0.5845], ["Nb", 0.328, 0.3097, 0.8318], ["Si", 0.577, 0.7794, 0.8517], ["Nb", 0.9089, 0.3292, 0.753], ["O", 0.7993, 0.2829, 0.4369], ["O", 0.3179, 0.9379, 0.7189], ["O", 0.2876, 0.2567, 0.7311], ["O", 0.0013, 0.2323, 0.4709], ["O", 0.5993, 0.8288, 0.8933], ["O", 0.3573, 0.1665, 0.8504], ["O", 0.761, 0.9046, 0.7572], ["O", 0.6643, 0.1972, 0.672], ["Si", 0.6494, 0.2518, 0.6306], ["Nb", 0.4492, 0.9646, 0.9369], ["O", 0.1856, 0.8246, 0.5027], ["O", 0.0522, 0.2753, 0.7323], ["O", 0.2861, 0.8328, 0.4275], ["O", 0.7429, 0.0582, 0.8799], ["O", 0.9501, 0.3221, 0.9639], ["O", 0.9458, 0.7396, 0.959], ["O", 0.1892, 0.3358, 0.8615], ["O", 0.0104, 0.4655, 0.8298], ["O", 0.2018, 0.9445, 0.8569], ["O", 0.1918, 0.8501, 0.6445], ["O", 0.3694, 0.3619, 0.4108], ["Nb", 0.0532, 0.5973, 0.784], ["Si", 0.4517, 0.6275, 0.4756], ["O", 0.4813, 0.7575, 0.4588], ["Nb", 0.911, 0.577, 0.4751], ["Si", 0.644, 0.958, 0.7388], ["Nb", 0.3627, 0.8768, 0.7647], ["O", 0.7397, 0.6593, 0.7671], ["O", 0.624, 0.9173, 0.6955], ["O", 0.9196, 0.2691, 0.7991], ["Nb", 0.3785, 0.9859, 0.8524], ["Nb", 0.9244, 0.9192, 0.6058], ["Si", 0.169, 0.2245, 0.7544], ["O", 0.9399, 0.4842, 0.7591], ["Nb", 0.8076, 0.7727, 0.789], ["O", 0.1862, 0.572, 0.7544], ["O", 0.7963, 0.2083, 0.5065], ["O", 0.2009, 0.853, 0.7827], ["O", 0.5233, 0.292, 0.7224], ["O", 0.9682, 0.4875, 0.4311], ["Nb", 0.3197, 0.917, 0.6651], ["Si", 0.8688, 0.2848, 0.476], ["O", 0.1153, 0.1436, 0.9809], ["O", 0.6153, 0.0881, 0.5542], ["O", 0.8756, 0.4201, 0.4908], ["O", 0.3491, 0.0085, 0.8002], ["O", 0.3696, 0.5925, 0.9017], ["O", 0.3557, 0.8734, 0.8972], ["Si", 0.3728, 0.6516, 0.6558], ["O", 0.6082, 0.9684, 0.9525], ["Nb", 0.2548, 0.9692, 0.5213], ["Nb", 0.1773, 0.7536, 0.594], ["O", 0.8197, 0.9828, 0.9557], ["O", 0.4746, 0.5578, 0.6526], ["Si", 0.6461, 0.2226, 0.7156], ["O", 0.5739, 0.4889, 0.9048], ["Nb", 0.8736, 0.366, 0.9197], ["O", 0.6557, 0.791, 0.5523], ["O", 0.5348, 0.642, 0.8521], ["O", 0.6505, 0.3927, 0.6342], ["Si", 0.404, 0.8717, 0.4497], ["Si", 0.4767, 0.5399, 0.8767], ["Nb", 0.2367, 0.5794, 0.9318], ["O", 0.1811, 0.2971, 0.7942], ["O", 0.8214, 0.674, 0.4407], ["O", 0.5314, 0.5721, 0.5783], ["O", 0.2816, 0.6523, 0.6212], ["O", 0.0513, 0.0347, 0.4345], ["O", 0.6928, 0.8027, 0.8274], ["O", 0.6339, 0.1294, 0.4089], ["O", 0.1845, 0.6585, 0.5508], ["O", 0.4317, 0.789, 0.6579], ["O", 0.0652, 0.6281, 0.4894], ["Si", 0.9599, 0.8187, 0.9223], ["Si", 0.103, 0.1408, 0.4595], ["O", 0.1228, 0.528, 0.9025], ["O", 0.4173, 0.3098, 0.7872], ["O", 0.0118, 0.0182, 0.6279], ["O", 0.078, 0.1274, 0.8359], ["O", 0.8882, 0.8807, 0.4109], ["O", 0.7195, 0.3085, 0.9101], ["O", 0.7312, 0.4534, 0.9587], ["Nb", 0.6163, 0.5484, 0.6195], ["O", 0.158, 0.0804, 0.4976], ["O", 0.7605, 0.2987, 0.7305], ["O", 0.8687, 0.996, 0.5631], ["O", 0.3771, 0.7072, 0.758], ["O", 0.7935, 0.8988, 0.6387], ["O", 0.3615, 0.0587, 0.5525], ["O", 0.9732, 0.7212, 0.7668], ["O", 0.9538, 0.2812, 0.8841], ["O", 0.3115, 0.6282, 0.4886], ["O", 0.4876, 0.0384, 0.8888], ["O", 0.2968, 0.6377, 0.6937], ["Nb", 0.1868, 0.873, 0.9081], ["O", 0.8102, 0.6303, 0.513], ["O", 0.8903, 0.6702, 0.8332], ["O", 0.1238, 0.6506, 0.8285], ["O", 0.5585, 0.9336, 0.6109], ["O", 0.3657, 0.0347, 0.6372], ["O", 0.6575, 0.6953, 0.6477], ["Nb", 0.7233, 0.9433, 0.9097], ["Nb", 0.825, 0.1604, 0.5572], ["O", 0.2095, 0.2053, 0.4374], ["O", 0.7473, 0.5846, 0.5887], ["O", 0.3757, 0.9405, 0.4884], ["O", 0.6605, 0.1622, 0.991], ["O", 0.2191, 0.7435, 0.9393], ["O", 0.1389, 0.6395, 0.4084], ["O", 0.2276, 0.8865, 0.5702], ["Nb", 0.1133, 0.9782, 0.8049], ["O", 0.4672, 0.8548, 0.8332], ["Si", 0.3158, 0.5977, 0.7362], ["O", 0.9579, 0.227, 0.5626], ["O", 0.8427, 0.8284, 0.899], ["O", 0.0442, 0.9339, 0.9299]]}, "structure_after_r2scan": {"lattice_angstrom": [[11.361, 0.0, 0.0], [0.0, 11.361, 0.0], [0.0, 0.0, 36.126]], "sites_fractional": [["Ge", 0.9848, 0.9808, 0.3897], ["Ge", 0.2663, 0.2567, 0.3936], ["Ge", 0.0326, 0.5254, 0.3871], ["Ge", 0.2296, 0.7403, 0.3875], ["Ge", 0.531, 0.0199, 0.388], ["Ge", 0.7335, 0.2281, 0.3929], ["Ge", 0.4655, 0.4762, 0.3984], ["Ge", 0.8022, 0.7522, 0.3964], ["Ge", 0.1322, 0.3697, 0.354], ["Ge", 0.3807, 0.1246, 0.353], ["Ge", 0.1231, 0.8776, 0.3501], ["Ge", 0.3767, 0.6222, 0.3556], ["Ge", 0.6224, 0.3795, 0.3592], ["Ge", 0.8746, 0.1249, 0.3536], ["Ge", 0.6386, 0.8598, 0.3588], ["Ge", 0.8867, 0.6244, 0.3497], ["Ge", 0.0004, 0.2505, 0.3149], ["Ge", 0.2529, 0.003, 0.3138], ["Ge", 0.002, 0.7534, 0.3113], ["Ge", 0.2523, 0.4995, 0.3145], ["Ge", 0.5029, 0.2563, 0.3151], ["Ge", 0.7498, 0.9944, 0.3156], ["Ge", 0.5038, 0.749, 0.3165], ["Ge", 0.7474, 0.4988, 0.3158], ["Ge", 0.125, 0.125, 0.2752], ["Ge", 0.375, 0.375, 0.2752], ["Ge", 0.125, 0.625, 0.2752], ["Ge", 0.375, 0.875, 0.2752], ["Ge", 0.625, 0.125, 0.2752], ["Ge", 0.875, 0.375, 0.2752], ["Ge", 0.625, 0.625, 0.2752], ["Ge", 0.875, 0.875, 0.2752], ["Ge", 0.0, 0.0, 0.2359], ["Ge", 0.25, 0.25, 0.2359], ["Ge", 0.0, 0.5, 0.2359], ["Ge", 0.25, 0.75, 0.2359], ["Ge", 0.5, 0.0, 0.2359], ["Ge", 0.75, 0.25, 0.2359], ["Ge", 0.5, 0.5, 0.2359], ["Ge", 0.75, 0.75, 0.2359], ["Ge", 0.125, 0.375, 0.1965], ["Ge", 0.375, 0.125, 0.1965], ["Ge", 0.125, 0.875, 0.1965], ["Ge", 0.375, 0.625, 0.1965], ["Ge", 0.625, 0.375, 0.1965], ["Ge", 0.875, 0.125, 0.1965], ["Ge", 0.625, 0.875, 0.1965], ["Ge", 0.875, 0.625, 0.1965], ["Ge", 0.0, 0.25, 0.1572], ["Ge", 0.25, 0.0, 0.1572], ["Ge", 0.0, 0.75, 0.1572], ["Ge", 0.25, 0.5, 0.1572], ["Ge", 0.5, 0.25, 0.1572], ["Ge", 0.75, 0.0, 0.1572], ["Ge", 0.5, 0.75, 0.1572], ["Ge", 0.75, 0.5, 0.1572], ["Ge", 0.125, 0.125, 0.1179], ["Ge", 0.375, 0.375, 0.1179], ["Ge", 0.125, 0.625, 0.1179], ["Ge", 0.375, 0.875, 0.1179], ["Ge", 0.625, 0.125, 0.1179], ["Ge", 0.875, 0.375, 0.1179], ["Ge", 0.625, 0.625, 0.1179], ["Ge", 0.875, 0.875, 0.1179], ["Ge", 0.9997, 0.9982, 0.0772], ["Ge", 0.2541, 0.2456, 0.0791], ["Ge", 0.9946, 0.499, 0.0795], ["Ge", 0.2466, 0.7567, 0.0781], ["Ge", 0.4979, 0.0011, 0.077], ["Ge", 0.7476, 0.2546, 0.0773], ["Ge", 0.4991, 0.4991, 0.0796], ["Ge", 0.7521, 0.7513, 0.0777], ["Ge", 0.1183, 0.3656, 0.0436], ["Ge", 0.3714, 0.1252, 0.0352], ["Ge", 0.121, 0.8732, 0.0345], ["Ge", 0.3767, 0.6306, 0.0424], ["Ge", 0.6035, 0.3646, 0.0382], ["Ge", 0.8707, 0.1219, 0.0388], ["Ge", 0.6313, 0.881, 0.0382], ["Ge", 0.8668, 0.6146, 0.038], ["Ge", 0.0128, 0.2336, 0.002], ["Ge", 0.2166, 0.0265, 0.9945], ["Ge", 0.0195, 0.7091, 0.0015], ["Ge", 0.2342, 0.5065, 0.0113], ["Ge", 0.5152, 0.2111, 0.9891], ["Ge", 0.7384, 0.0184, 0.9958], ["Ge", 0.5116, 0.7434, 0.0031], ["Ge", 0.7013, 0.5212, 0.0025], ["O", 0.6433, 0.0688, 0.7312], ["O", 0.127, 0.599, 0.9863], ["O", 0.9895, 0.7355, 0.5867], ["O", 0.515, 0.8898, 0.7552], ["Si", 0.4065, 0.3135, 0.7397], ["Nb", 0.6767, 0.6346, 0.543], ["O", 0.1408, 0.0732, 0.7625], ["O", 0.4545, 0.9783, 0.428], ["O", 0.4286, 0.4145, 0.8511], ["O", 0.5502, 0.6375, 0.5051], ["O", 0.3873, 0.4532, 0.7323], ["Si", 0.1868, 0.6704, 0.5009], ["O", 0.2548, 0.9713, 0.948], ["Nb", 0.6272, 0.8179, 0.6426], ["O", 0.6079, 0.6336, 0.9838], ["O", 0.4917, 0.5249, 0.4442], ["Nb", 0.9982, 0.594, 0.8622], ["O", 0.896, 0.5047, 0.8986], ["O", 0.5257, 0.3244, 0.9542], ["Nb", 0.0503, 0.2724, 0.8378], ["O", 0.5152, 0.168, 0.613], ["O", 0.4319, 0.8226, 0.9693], ["O", 0.0499, 0.7449, 0.891], ["O", 0.4299, 0.1092, 0.9588], ["O", 0.2874, 0.4561, 0.9671], ["O", 0.7435, 0.19, 0.5981], ["Si", 0.6315, 0.3848, 0.9324], ["O", 0.9717, 0.9107, 0.8032], ["Nb", 0.4841, 0.0375, 0.5821], ["Nb", 0.3316, 0.297, 0.8288], ["Si", 0.5791, 0.7647, 0.8508], ["Nb", 0.9096, 0.306, 0.7498], ["O", 0.7936, 0.2779, 0.4346], ["O", 0.3024, 0.9113, 0.7143], ["O", 0.2893, 0.2361, 0.7283], ["O", 0.9938, 0.2179, 0.4686], ["O", 0.6044, 0.8159, 0.8916], ["O", 0.354, 0.1505, 0.8454], ["O", 0.7486, 0.8682, 0.7509], ["O", 0.6672, 0.1803, 0.6679], ["Si", 0.6398, 0.2265, 0.6261], ["Nb", 0.4471, 0.9618, 0.9364], ["O", 0.1692, 0.8126, 0.4982], ["O", 0.0536, 0.2542, 0.7292], ["O", 0.2713, 0.8309, 0.4255], ["O", 0.7434, 0.0484, 0.8798], ["O", 0.9565, 0.3165, 0.9629], ["O", 0.9472, 0.7324, 0.9588], ["O", 0.1931, 0.3301, 0.8578], ["O", 0.0058, 0.4536, 0.8269], ["O", 0.2001, 0.9284, 0.8554], ["O", 0.1694, 0.8253, 0.6392], ["O", 0.367, 0.362, 0.4103], ["Nb", 0.051, 0.5717, 0.783], ["Si", 0.4568, 0.6328, 0.4718], ["O", 0.476, 0.7519, 0.4468], ["Nb", 0.9103, 0.5656, 0.4704], ["Si", 0.6328, 0.9266, 0.7329], ["Nb", 0.3502, 0.8551, 0.7602], ["O", 0.7363, 0.6273, 0.7687], ["O", 0.6081, 0.881, 0.6901], ["O", 0.9252, 0.2525, 0.7964], ["Nb", 0.3788, 0.9695, 0.8503], ["Nb", 0.8829, 0.8713, 0.5905], ["Si", 0.1707, 0.2084, 0.7523], ["O", 0.9389, 0.4613, 0.7554], ["Nb", 0.8026, 0.7486, 0.7863], ["O", 0.1845, 0.5435, 0.7536], ["O", 0.7873, 0.2023, 0.5039], ["O", 0.1934, 0.8324, 0.7805], ["O", 0.5242, 0.267, 0.7193], ["O", 0.96, 0.4775, 0.427], ["Nb", 0.3001, 0.8852, 0.6605], ["Si", 0.8637, 0.2757, 0.4735], ["O", 0.1169, 0.1388, 0.9808], ["O", 0.6007, 0.0575, 0.5516], ["O", 0.8757, 0.4108, 0.4881], ["O", 0.3439, 0.984, 0.7974], ["O", 0.3708, 0.5723, 0.9001], ["O", 0.3551, 0.8671, 0.8968], ["Si", 0.3442, 0.6187, 0.6499], ["O", 0.603, 0.9605, 0.9503], ["Nb", 0.243, 0.9519, 0.5186], ["Nb", 0.1544, 0.7312, 0.5885], ["O", 0.8176, 0.9754, 0.9562], ["O", 0.445, 0.5238, 0.6438], ["Si", 0.6463, 0.1962, 0.7117], ["O", 0.5813, 0.4766, 0.9027], ["Nb", 0.8787, 0.3564, 0.9189], ["O", 0.7163, 0.7673, 0.5664], ["O", 0.5354, 0.6279, 0.8508], ["O", 0.6215, 0.3664, 0.6274], ["Si", 0.3926, 0.8667, 0.4463], ["Si", 0.4805, 0.5235, 0.8754], ["Nb", 0.239, 0.5678, 0.9311], ["O", 0.1824, 0.2848, 0.7912], ["O", 0.8218, 0.6696, 0.4382], ["O", 0.52, 0.5946, 0.5753], ["O", 0.2467, 0.6213, 0.6173], ["O", 0.0542, 0.0281, 0.4304], ["O", 0.6908, 0.7871, 0.8244], ["O", 0.6289, 0.1229, 0.4079], ["O", 0.184, 0.6409, 0.5452], ["O", 0.4062, 0.7539, 0.6521], ["O", 0.0661, 0.6115, 0.4841], ["Si", 0.959, 0.8093, 0.9216], ["Si", 0.1006, 0.1331, 0.4565], ["O", 0.1239, 0.5176, 0.9019], ["O", 0.4195, 0.296, 0.784], ["O", 0.9782, 0.967, 0.6111], ["O", 0.0821, 0.1169, 0.8344], ["O", 0.8824, 0.8798, 0.4083], ["O", 0.7255, 0.2981, 0.9109], ["O", 0.7341, 0.4495, 0.9583], ["Nb", 0.5926, 0.5256, 0.6142], ["O", 0.1568, 0.069, 0.4937], ["O", 0.7603, 0.2676, 0.7287], ["O", 0.8414, 0.9691, 0.5503], ["O", 0.3674, 0.6862, 0.7519], ["O", 0.7761, 0.8682, 0.6334], ["O", 0.3495, 0.0377, 0.5503], ["O", 0.9688, 0.6963, 0.7667], ["O", 0.9588, 0.2735, 0.8824], ["O", 0.3148, 0.6303, 0.4838], ["O", 0.4853, 0.0286, 0.886], ["O", 0.2777, 0.6044, 0.6896], ["Nb", 0.1868, 0.8662, 0.9082], ["O", 0.8069, 0.6179, 0.5099], ["O", 0.8875, 0.6607, 0.8339], ["O", 0.1216, 0.6346, 0.8268], ["O", 0.5413, 0.8945, 0.6062], ["O", 0.3521, 0.0003, 0.6327], ["O", 0.6487, 0.6557, 0.6442], ["Nb", 0.7218, 0.9347, 0.9099], ["Nb", 0.8166, 0.1373, 0.5521], ["O", 0.2039, 0.2058, 0.4356], ["O", 0.7265, 0.5248, 0.5798], ["O", 0.3703, 0.9114, 0.4887], ["O", 0.6605, 0.1534, 0.9886], ["O", 0.221, 0.7329, 0.9366], ["O", 0.1293, 0.6353, 0.4057], ["O", 0.208, 0.8669, 0.5662], ["Nb", 0.1146, 0.9637, 0.8036], ["O", 0.4681, 0.8394, 0.8329], ["Si", 0.3083, 0.572, 0.7321], ["O", 0.9565, 0.1857, 0.5587], ["O", 0.841, 0.8188, 0.8991], ["O", 0.0416, 0.9259, 0.9279]]}, "definitions": "The barrier for holes is the channel's valence edge less the insulator's, and that for electrons is the insulator's conduction edge less the channel's. By our own rule, the glass's valence edge passes over one filled level for every 20 anions, which in oxides usually puts it 0.2 to 0.7 eV under the highest, and with nitrogen can put it further. Its conduction edge passes over up to as many empty levels that are spread over fewer than ten atoms.", "run_times": ["r²SCAN and HSE06 on the channel's crystal in our DFT code (8 atoms): 44 s on 16 vCPUs (Intel Xeon).", "melt, quench and vibrations of the glass with PET-MAD, 6 runs (99 atoms): 994 to 1,351 s each on 4 vCPUs (Intel Xeon).", "r²SCAN relaxation of the glass in our DFT code, 6 runs (99 atoms): 236 to 1,451 s each on 16 vCPUs (AMD EPYC, Intel Xeon).", "levels of the glass in our DFT code, once with HSE06 and twice with dielectric-dependent PBE0, 6 runs (99 atoms): 234 to 504 s each on 16 vCPUs (AMD EPYC, Intel Xeon).", "melt and quench of the insulator on the channel with PET-MAD, 10 runs (236 atoms): 551 to 1,412 s each on 16 vCPUs (AMD EPYC, Intel Xeon).", "r²SCAN relaxation of the stack in our DFT code, 10 runs (236 atoms): 270 to 757 s each on 16 vCPUs (AMD EPYC, Intel Xeon)."]}